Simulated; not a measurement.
{"formula": "RbPbVBr6", "space_group": "C2", "property": "band gap", "method": {"name": "HSE06, without phonons or spin–orbit coupling, but for the values that name the coupling", "program": "dft", "known_error": "In our tests on 44 magnetic insulators of 3d metals, HSE06 missed the measured gap, mostly an edge of absorption, by 0.7 eV on average, and was usually too wide."}, "notes": ["The least direct gap is taken within one spin.", "HSE06's band edges were sought on its k-mesh, at points where the ground state's bands lie at or near their edges, and where its own levels pointed to a narrower gap. So a place that symmetry doesn't fix is usually taken from those bands, and is only rough.", "HSE06 can hold up moments and open a false gap in a compound that is really a metal, as many with one d electron or a mixed valence are.", "That is with the moments along c, and is only an estimate, since a magnet's band edges may be other states in the two methods.", "Coordinates of k are in the reciprocal axes of the conventional cell.", "The remaining notes are on the crystal's structure and ground state.", "The crystal's structure is within 0.1 Å of space group P312.", "r²SCAN+U+rVV10 can choose the wrong magnetic order, or give one to a crystal that really has none.", "With a U, an order of the d orbitals can distort a crystal far more than it really does."], "caution": "The crystal's structure or ground state is in some doubt; see the notes after the results.", "values": {"band_gap_eV": 2.14, "gap_type": "indirect, but nearly direct", "valence_top_at": "near k = (0.33, 1, −0.33)", "conduction_bottom_at": "near k = (0.33, 1, 0)", "least_direct_gap_eV": 2.15, "least_direct_gap_at": "near k = (0.33, 1, 0)", "band_gap_with_spin_orbit_eV": 2.11, "sizes_of_the_largest_moments_within_atomic_spheres_μB": {"V": 1.85}}, "structure": {"cell": {"a": 7.3, "b": 12.741, "c": 6.986, "beta": 90.02}, "sites": [["Rb", "2a", 0, 0, 0], ["Pb", "2b", 0, 0.6653, 0.5], ["V", "2b", 0, 0.333, 0.5], ["Br", "4c", 0.1288, 0.477, 0.7192], ["Br", "4c", 0.1489, 0.1955, 0.7178], ["Br", "4c", 0.2178, 0.8273, 0.7168]], "relaxed_in": "r²SCAN+U+rVV10 (U = 1 eV on V)", "starting_structure": "a calculated one from the Alexandria database"}, "ground_state": {"method": "r²SCAN+U+rVV10", "program": "dft", "energy_above_hull_meV_per_atom": 65, "band_gap_eV": 1.1, "band_gap_with_spin_orbit_eV": 1.07, "magnetic_order": "ferromagnetic", "kind_of_order_is_decided_in_this_method": false}, "notes_on_the_results": {"notes": ["At their nearest, the two edges' k-points lie 0.30 Å⁻¹ apart.", "Both edges belong to the majority spin.", "The gap with spin–orbit coupling is HSE06's, less the 0.03 eV that the coupling takes from the gap in r²SCAN+U+rVV10 on this structure.", "The remaining notes are on the crystal's structure and ground state.", "The crystal's relaxation began in space group P312 with 9 atoms in the primitive cell, and didn't keep that symmetry.", "The magnetic order is undecided, since the lowest states are too close to rank with confidence.", "The gap depends on the order: in r²SCAN+U+rVV10 and on the same k-points, another state, with opposed spins and no net moment, has a gap that is 0.07 eV wider."]}, "run_times": {"this_property": ["HSE06 single point with band energies (9 atoms, 3×3×3 k-mesh, bands at 7 k-points, spin-polarised): 67 s on 16 vCPUs (Intel Xeon)."]}}